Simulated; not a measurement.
{"title": "A matched pair for the selective deposition of Ru: Ru(EtCp)₂, with SiMe₃(NMe₂) as the inhibitor, on oxidised Co and on SiOCH", "precursor": "Ru(EtCp)₂ [bis(ethylcyclopentadienyl)ruthenium]", "inhibitor": "SiMe₃(NMe₂) [(dimethylamino)trimethylsilane]", "co-reactant": "H₂ [hydrogen]", "series": ["Selective deposition: Ru(EtCp)₂ [bis(ethylcyclopentadienyl)ruthenium], after SiMe₃(NMe₂) [(dimethylamino)trimethylsilane], on two surfaces. The first is each member in turn, and the second is methylated amorphous SiO₂ (a model of SiOCH), with 2.8 Si–CH₃ and 1.4 OH per nm²", "Selective deposition: Ru(EtCp)₂ [bis(ethylcyclopentadienyl)ruthenium], after each inhibitor, on two surfaces. The first is wurtzite CoO(0001) with 5.7 bridging OH per nm² (a model of cobalt's native oxide), and the second is methylated amorphous SiO₂ (a model of SiOCH), with 2.8 Si–CH₃ and 1.4 OH per nm²"], "method": "Plane-wave PAW DFT, on periodic slabs. Learned potentials quenched any glass and proposed the poses and paths, and r²SCAN+rVV10 refined the lowest, so it gives the structures, bond lengths and charges. The other functionals' energies are single points on those structures, with hybrids only where the slab has a gap. A lower pose or path may exist, and only a few sorts of first reaction were searched. On a layer those were up to three sorts at what is left of the surface, and one attack on the inhibitor.", "known_errors": "Such calculations failed our test of whether they predict a measured selectivity. A kinetic rule, which we fixed beforehand, turned their energies into a call of growth on one surface, on the other, or with no selectivity. It was right for 22 of 50 published cases (44%), where always saying “no selectivity” is right for 25. Of the 25 selective cases it got 6 and had 3 backwards, and it called 9 of the other 25 selective. Where all the functionals agreed it was right for 19 of 38. On 24 further cases it got 11, as does that same guess. This tests the slabs, the energies and that rule together, and says nothing of any one energy's accuracy. The simpler comparisons of rates that are given here weren't tested themselves, and neither they nor the methods' agreement should be read as a forecast of whether or where a film grows. Each surface is one small, ideal patch, which is taken to stay as it is. A rate is that of the most reactive site that was found, however scarce, so a face with few such sites can seem as reactive as one with many. Steps, grain boundaries, dirt, later reactions, the precursor's decomposition in the gas and the growth of nuclei are left out, so a ratio of first steps' rates isn't a film's selectivity. This method's transition states missed our check against measurements: r²SCAN+rVV10 put 18 of 19, mostly of small molecules on silicon and metals, lower against the gas than experiments do, and was off by 0.38 eV on average (76% of their mean size, or 3.7 decades in a rate at 250 °C), and rev-vdW-DF2 by 0.30 eV (59%). A second check judged r²SCAN+rVV10's mean errors by pass marks that we fixed beforehand. Its measurements are mostly of small molecules, and its desorptions mostly of weakly bound ones, near 200 K. The 55 free-energy barriers to desorption from metals were 22% off, mostly too high, which passes, but is no better than guessing one value for all (rev-vdW-DF2 was 30% off, mostly too low, and misses). Without Au and Ag r²SCAN+rVV10's error is 32%, which would miss. The 31 on bare oxides and graphite were 18% off, which passes (rev-vdW-DF2 was 29% off, and misses). The 20 prefactors of desorption were 1.5 decades off, mostly too high, which only just passes, but is no better than guessing one value for all. The 16 free-energy barriers to a first reaction on metals were 26% off, mostly too low, which misses (rev-vdW-DF2 was 26% off, mostly too low, and misses). The 14 free-energy barriers to a layer's decomposition on metals were 51% off, mostly too high, which misses, and is no better than guessing one value for all (rev-vdW-DF2 was 50% off, and misses). The worst was four times too high, in a perfect layer that left its fragments no free site, and 3 more layers gave no value. The 10 chances that a precursor reacts at a collision were 4.2 decades off, too high in 8, which misses, and is no better than guessing one value for all (rev-vdW-DF2 was 4.0 decades off, too high in 8, and misses). About half of those references are our estimates from the dose that saturates a face, whereas the calculation is for its best site. The 12 chances that H₂ or CH₄ reacts at a collision with a metal were 1.6 decades off, too high in 12, which passes (rev-vdW-DF2 was 1.0 decades off, too high in 10, and passes). The 43 full layers' densities were 27% off, which misses. On metals the outcome was right for 42 of 43 molecules that react on heating, and 18 of 27 that leave whole, which misses. Another 5 of its slowest cases hadn't ended. No rate was checked for a precursor of Mo, Ru or Hf, on a native oxide, or for any precursor on a layer. On the cobalt oxide, rev-vdW-DF2 and optB88-vdW nearly close the slab's gap (to 0.1 and 0.2 eV, against 0.9 in r²SCAN+rVV10 and 2.6 in HSE06-D3(BJ)), so their values there deserve less trust. For two layers' loss by heat they put the products 0.4 to 1.1 eV (18 to 36%) below r²SCAN+rVV10's, where HSE06-D3(BJ) put them 0.3 eV above. The SiOCH slab may not be in its lowest form. ", "definitions": "Energies are electronic ones, in eV, with no zero-point term. A binding energy, a top and a reaction energy count from the surface and the molecule apart, and are negative where they lie lower. A reaction's top is its highest saddle, or what stands in for one, and its products may lie higher still. Its barrier is that top above the whole molecule's bound state, as it's given. No barrier was searched between that state and the gas or a path's start, so the desorption barrier is taken as the binding's size. A reaction's values are those of the site where its path was followed, and its product may lie lower at another. A table of the fastest reaction's rates takes each method's own fastest at each temperature. But on a layer each reaction's way in from the gas was followed too, and gives the top where it's the harder step. A layer's loss counts from the intact layer, with any co-reactant apart. It's that of one of the better-held molecules, so a weaker one may go sooner, and the last ones later. A method that has no value for it is given r²SCAN+rVV10's in the fates. Those and the uptakes are a freshly dosed layer's, before any co-reactant. A star marks what is bound to the surface, and ·H a molecule or ligand that has taken up a hydrogen.", "rates": {"about": "Rates are by transition-state theory, from each named method's energies on r²SCAN+rVV10's structures, with a value for each temperature. The spread is the range of the methods' logarithms. rev-vdW-DF2 and optB88-vdW are close kin, so their agreement shows little. Gases are ideal, with their translation, rigid rotation, symmetry number and spin. Calculated vibrations are r²SCAN+rVV10's harmonic ones, of the whole molecule and of the surface's light atoms that it engages. A small imaginary one counts as real, and any under 50 cm⁻¹ is raised to that. Estimated vibrations come from a rule of ours, which turns a gas's rigid motions into soft vibrations and is fitted to calculated ones, so their prefactors are only typical ones. On 919 calculated states, most of them outside that fit, it misses the free energy's thermal part by 12% on average (about 13-fold in a rate at 280 °C), and by far more with bulky ligands, so it's shifted to match a like calculated state where there is one. For a bulky precursor that is bonded or reacting on an insulator's layer, that shift instead comes from fits of ours to how tightly its structure is held, made on about 4,000 calculated states. With each face left out in turn, they miss those states' thermal part by 5% on average (about threefold in a rate at 250 °C). They're less sure in the most crowded states, and at a top that is no saddle. Every site is taken to cover 0.2 nm², to match the calculated one, to ignore its neighbours and to trap each molecule that strikes it while it's empty. Desorption follows from that by detailed balance. “At once” marks a constant over kT/h, about 10¹³ s⁻¹, where this theory fails and no spread is given. A reaction's rate is how fast an unreacted site is converted for good, if that were its only reaction. A product can fall back until its by-product leaves, or until a further step uses it up, which is assumed to take a second. Only the time that a site spends unreacted is counted, so a rate can exceed that step's. A reaction with no barrier, whose product lies below the bound molecule, is taken straight from the gas, with no wait as that molecule, so its rate is an upper limit. A layer's group that leaves as a molecule counts as lost only once it's in the gas. The rate includes the wait for a molecule, so it can't exceed the collisions, and methods that all reach that limit may still differ on the barrier. Tunnelling, other conformers and a weakly bound molecule's free gliding are left out, so the spread isn't the whole error. These are single steps on an ideal face, and not rates of growth.", "celsius": [150, 250, 350], "pressures_Pa": {"precursor": 10, "inhibitor": 100, "co-reactant": 100}}, "surfaces": {"oxidised Co": {"is": "wurtzite CoO(0001) with 5.7 bridging OH per nm² (a model of cobalt's native oxide)", "note": "A real native oxide is disordered, has the metal beneath it, and is closer to Co(OH)₂ and rock-salt CoO, whose Co has six bonds. Wurtzite stands in for those because a rock-salt slab had several orbital states within about 0.1 eV, between which repeated runs differed. No Hubbard U is applied to Co.", "slab's_band_edges_from_the_vacuum_eV": {"r²SCAN+rVV10": {"highest_filled": -4.19, "lowest_empty": -3.25}, "HSE06-D3(BJ)": {"highest_filled": -5.26, "lowest_empty": -2.65}}}, "SiOCH": {"is": "methylated amorphous SiO₂ (a model of SiOCH), with 2.8 Si–CH₃ and 1.4 OH per nm²", "note": "This is one patch of 1.5 nm² of one glass, whose sites differ from each other and from other patches'. It has strained small rings, and hollows about 5 Å deep. Its methyls are all on top, where a real low-k film also has them inside, and often pores.", "slab's_band_edges_from_the_vacuum_eV": {"r²SCAN+rVV10": {"highest_filled": -7.73, "lowest_empty": -1.43}, "HSE06-D3(BJ)": {"highest_filled": -8.57, "lowest_empty": -1.24}}}}, "precursor_on_the_clean_surfaces": {"SiOCH": {"cell": "1.45 nm², 109 atoms before the gas, 1×1 k-points and 540 eV", "whole_molecule": {"held_by": "no bond or hydrogen bond, going by distances", "shortest_distances_Å": {"its C to the face's H": 2.1}, "bader_charge_of_the_bound_molecule_e": 0.03, "binding_energy_eV": {"r²SCAN+rVV10": -0.84, "rev-vdW-DF2": -0.77, "optB88-vdW": -1.1, "HSE06-D3(BJ)": -0.97, "ωB97M-V": -0.9, "spread": "0.33 eV (39%)"}, "vibrations": "calculated", "desorption": {"log10_prefactor_per_second_at_250_C": 17.3, "log10_rate_constant_per_second": {"r²SCAN+rVV10": [8.6, 10.3, 11.4], "rev-vdW-DF2": [9.3, 10.9, 11.9], "optB88-vdW": [5.5, 7.8, 9.3], "HSE06-D3(BJ)": [7.0, 9.0, 10.3], "ωB97M-V": [7.8, 9.6, 10.8], "spread": [3.8, 3.1, 2.6]}}}, "fastest_reaction_by_r²SCAN+rVV10_at_250_C": {"equation": "O–H* + Ru(EtCp)₂ → O–Ru(EtCp)* + EtCpH", "doubts": ["Some of these results are doubtful; see the notes after them."], "sort": "exchange of its EtCp with the face's O–H", "lengths_at_its_top_Å": {"O–H, parting": 1.24, "H–C, forming": 1.35, "Ru–O, forming": 2.17}, "reaction_energy_with_the_by_product_in_the_gas_eV": {"r²SCAN+rVV10": 1.98, "rev-vdW-DF2": 1.89, "optB88-vdW": 1.57, "HSE06-D3(BJ)": 1.96, "ωB97M-V": 2.02, "spread": "0.45 eV (23%)"}, "desorption_barrier_of_the_by_product_eV": {"r²SCAN+rVV10": 1.73, "rev-vdW-DF2": 1.62, "optB88-vdW": 1.71, "HSE06-D3(BJ)": 1.57, "ωB97M-V": 1.57, "spread": "0.16 eV (9%)"}, "vibrations": "calculated", "log10_prefactor_per_second_at_250_C": 12.2, "notes_on_the_results": {"doubts": ["A stretch of its way has no located saddle, and a higher one may lie there."]}}}}, "inhibitor_on_the_clean_surfaces": {"oxidised Co": {"cell": "1.40 nm², 120 atoms before the gas, 1×1 k-points and 540 eV", "whole_molecule": {"held_by": "1 hydrogen bond between its N and the face's H", "shortest_distances_Å": {"its N to the face's H": 1.92}, "bader_charge_of_the_bound_molecule_e": 0.02, "binding_energy_eV": {"r²SCAN+rVV10": -0.81, "rev-vdW-DF2": -0.68, "optB88-vdW": -0.88, "HSE06-D3(BJ)": -0.79, "spread": "0.20 eV (25%)"}, "vibrations": "calculated", "desorption": {"log10_prefactor_per_second_at_250_C": 17.6, "log10_rate_constant_per_second": {"r²SCAN+rVV10": [9.1, 10.8, 11.9], "rev-vdW-DF2": [10.7, 12.0, 12.9], "optB88-vdW": [8.3, 10.1, 11.3], "HSE06-D3(BJ)": [9.3, 10.9, 12.0], "spread": [2.4, 1.9, 1.6]}}}, "fastest_reaction_by_r²SCAN+rVV10_at_250_C": {"equation": "SiMe₃(NMe₂) → SiMe₃* + NMe₂* (one of its paths)", "sort": "scission of its Si–NMe₂ bond", "lengths_at_its_top_Å": {"Si–N, parting": 2.5, "Si–O, forming": 1.77, "N–Co, forming": 2.01}, "bader_charge_of_the_gas's_atoms_at_its_end_e": 0.27, "reaction_energy_eV": {"r²SCAN+rVV10": -1.3, "rev-vdW-DF2": -1.17, "optB88-vdW": -1.39, "HSE06-D3(BJ)": -1.21, "spread": "0.22 eV (17%)"}, "vibrations": "calculated", "log10_prefactor_per_second_at_250_C": 10.7}, "other_reactions": [{"equation": "SiMe₃(NMe₂) → SiMe₃* + NMe₂* (one of its paths)", "doubts": ["Some of these results are doubtful; see the notes after them."], "r²SCAN+rVV10": {"reaction_energy_eV": -1.03}, "notes_on_the_results": {"doubts": ["No barrier was found.", "At 250 °C its product mostly falls back.", "Its path starts from a shallow minimum 0.45 eV above the bound molecule in r²SCAN+rVV10, so a molecule that has settled needs at least that much."]}}, {"equation": "O–H* + SiMe₃(NMe₂) → O–SiMe₃* + HNMe₂", "doubts": ["Some of these results are doubtful; see the notes after them."], "r²SCAN+rVV10": {"reaction_energy_with_the_by_product_in_the_gas_eV": -0.82}, "notes_on_the_results": {"doubts": ["Another proposed path, which might be lower, came to nothing in DFT.", "Its saddle is very loose, or another motion's."]}}]}, "SiOCH": {"cell": "1.45 nm², 109 atoms before the gas, 1×1 k-points and 540 eV", "whole_molecule": {"held_by": "1 hydrogen bond between its N and the face's H", "shortest_distances_Å": {"its N to the face's H": 1.68}, "bader_charge_of_the_bound_molecule_e": 0.08, "binding_energy_eV": {"r²SCAN+rVV10": -0.84, "rev-vdW-DF2": -0.79, "optB88-vdW": -0.98, "HSE06-D3(BJ)": -0.88, "ωB97M-V": -0.82, "spread": "0.19 eV (23%)"}, "vibrations": "calculated", "desorption": {"log10_prefactor_per_second_at_250_C": 18.2, "log10_rate_constant_per_second": {"r²SCAN+rVV10": [9.3, 11.0, 12.2], "rev-vdW-DF2": [9.9, 11.5, 12.6], "optB88-vdW": [7.6, 9.7, 11.0], "HSE06-D3(BJ)": [8.8, 10.6, 11.8], "ωB97M-V": [9.5, 11.2, 12.3], "spread": [2.3, 1.8, 1.6]}}}, "fastest_reaction_by_r²SCAN+rVV10_at_250_C": {"equation": "O–H* + SiMe₃(NMe₂) → O–SiMe₃* + HNMe₂", "sort": "exchange of its NMe₂ with the face's O–H", "lengths_at_its_top_Å": {"O–H, parting": 1.65, "H–N, forming": 1.05, "Si–O, forming": 2.31}, "reaction_energy_with_the_by_product_in_the_gas_eV": {"r²SCAN+rVV10": -1.0, "rev-vdW-DF2": -0.93, "optB88-vdW": -1.06, "HSE06-D3(BJ)": -1.07, "ωB97M-V": -1.02, "spread": "0.14 eV (14%)"}, "desorption_barrier_of_the_by_product_eV": {"r²SCAN+rVV10": 0.41, "rev-vdW-DF2": 0.4, "optB88-vdW": 0.57, "HSE06-D3(BJ)": 0.46, "ωB97M-V": 0.45, "spread": "0.17 eV (41%)"}, "vibrations": "calculated", "log10_prefactor_per_second_at_250_C": 11.9}}}, "inhibitor_layers": {"oxidised Co": {"form": "a layer of SiC₃H₉ from SiMe₃(NMe₂), held by Si–O bonds, in place of some of the face's H (SiMe₃(NMe₂) + H* → SiC₃H₉* + C₂H₇N)", "molecules_in_the_cell": 4, "molecules_per_nm2": 2.8, "height_Å": 3.5, "bonds_to_the_face": {"Si–O": {"for_each_molecule": 1.0, "mean_Å": 1.64}}, "share_of_the_face_hidden_from_above": 0.92, "widest_opening_from_above_Å": 0.7, "widest_opening_with_one_missing_Å": 5.4, "face's_protons_left_in_the_cell": {"O–H": 4}, "energy_of_adding_the_first_eV": {"r²SCAN+rVV10": -0.92, "rev-vdW-DF2": -0.76, "optB88-vdW": -0.9, "HSE06-D3(BJ)": -0.98, "spread": "0.22 eV (24%)"}, "loss_by_heat": {"equation": "C₃H₉OSi* + H* → C₃H₁₀OSi", "doubts": ["Some of these results are doubtful; see the notes after them."], "note": "In r²SCAN+rVV10 its top is crossed far faster than this, and the rate is set by the escape of what leaves.", "reaction_energy_with_the_by_product_adsorbed_eV": {"r²SCAN+rVV10": 1.34, "rev-vdW-DF2": 0.82, "optB88-vdW": 0.92, "HSE06-D3(BJ)": 1.53, "spread": "0.71 eV (53%)"}, "reaction_energy_with_the_by_product_in_the_gas_eV": {"r²SCAN+rVV10": 2.57, "rev-vdW-DF2": 1.68, "optB88-vdW": 2.08, "HSE06-D3(BJ)": 2.9, "spread": "1.22 eV (47%)"}, "vibrations": "calculated", "log10_rate_per_molecule_per_second": {"r²SCAN+rVV10": [-11.1, -5.5, -1.6], "rev-vdW-DF2": [-0.5, 3.1, 5.5], "optB88-vdW": [-5.3, -0.7, 2.3], "HSE06-D3(BJ)": [-15.0, -8.6, -4.3], "spread": [14.5, 11.7, 9.8]}, "notes_on_the_results": {"doubts": ["Its saddle is very loose, or another motion's."]}}, "loss_by_H₂": {"equation": "C₃H₉OSi* + H₂ → C₃H₁₀OSi + H*", "note": "In r²SCAN+rVV10 its top is crossed far faster than this, and the rate is set by the escape of what leaves.", "reaction_energy_with_the_by_product_adsorbed_eV": {"r²SCAN+rVV10": 0.6, "rev-vdW-DF2": 0.4, "optB88-vdW": 0.48, "HSE06-D3(BJ)": 0.61, "spread": "0.21 eV (35%)"}, "reaction_energy_with_the_by_product_in_the_gas_eV": {"r²SCAN+rVV10": 1.67, "rev-vdW-DF2": 1.26, "optB88-vdW": 1.59, "HSE06-D3(BJ)": 1.72, "spread": "0.46 eV (28%)"}, "vibrations": "calculated", "log10_rate_per_molecule_per_second": {"r²SCAN+rVV10": [-10.5, -6.7, -4.1], "rev-vdW-DF2": [-5.7, -2.8, -1.0], "optB88-vdW": [-9.5, -5.9, -3.4], "HSE06-D3(BJ)": [-11.1, -7.1, -4.4], "spread": [5.4, 4.3, 3.4]}, "notes_on_the_results": {"doubts": ["This is of H₂'s binding. No bound state of the whole molecule was found."]}}, "notes_on_the_results": {"doubts": ["The direct exchange is slow. This form is taken to come instead from the faster scission of the Si–N bond, whose amide then takes a proton of the face's and leaves as the amine, by steps whose barriers weren't calculated."]}}, "SiOCH": {"form": "a layer of SiC₃H₉ from SiMe₃(NMe₂), held by Si–O bonds, in place of some of the face's H (SiMe₃(NMe₂) + H* → SiC₃H₉* + C₂H₇N)", "doubts": ["Some of these results are doubtful; see the notes after them."], "molecules_in_the_cell": 1, "molecules_per_nm2": 0.7, "height_Å": 3.1, "bonds_to_the_face": {"Si–O": {"for_each_molecule": 1.0, "mean_Å": 1.65}}, "share_of_the_face_hidden_from_above": 0.2, "widest_opening_from_above_Å": 10.4, "face's_protons_left_in_the_cell": {"O–H": 1}, "energy_of_adding_the_first_eV": {"r²SCAN+rVV10": -1.0, "rev-vdW-DF2": -0.94, "optB88-vdW": -1.09, "HSE06-D3(BJ)": -1.1, "ωB97M-V": -1.03, "spread": "0.16 eV (16%)"}, "loss_by_H₂": {"equation": "C₃H₉Si* + H₂ → C₃H₁₀Si + H*", "reaction_energy_with_the_by_product_in_the_gas_eV": {"r²SCAN+rVV10": 1.37, "rev-vdW-DF2": 1.31, "optB88-vdW": 1.5, "HSE06-D3(BJ)": 1.38, "ωB97M-V": 1.38, "spread": "0.19 eV (14%)"}, "vibrations": "calculated", "log10_rate_per_molecule_per_second": {"r²SCAN+rVV10": [-27.3, -21.4, -17.4], "rev-vdW-DF2": [-26.5, -20.7, -16.8], "optB88-vdW": [-27.1, -21.2, -17.2], "HSE06-D3(BJ)": [-27.5, -21.5, -17.5], "ωB97M-V": [-28.8, -22.6, -18.4], "spread": [2.3, 1.9, 1.6]}}, "notes_on_the_results": {"doubts": ["The layer that we call full hides 20% of the face, not counting the face's own groups, and has an opening 10.4 Å wide. One more molecule can be added, and only our criterion on its energy stops the layer there."]}}}, "precursor_on_a_full_layer": {"oxidised Co": {"cell": "1.40 nm², with 168 atoms in the slab and its layer, 1×1 k-points and a cutoff of 540 eV", "not_searched": ["The clean face's reaction Ru(EtCp)₂ → Ru(EtCp)* + EtCp* wasn't searched here."], "whole_molecule": {"held_by": "no bond or hydrogen bond, going by distances", "shortest_distances_Å": {"its H to an inhibitor's C": 2.65}, "height_of_its_Ru_above_the_undisturbed_layer's_highest_heavy_atom_Å": 4.2, "bader_charge_of_the_bound_molecule_e": -0.01, "binding_energy_eV": {"r²SCAN+rVV10": -0.59, "rev-vdW-DF2": -0.55, "optB88-vdW": -0.81, "HSE06-D3(BJ)": -0.65, "spread": "0.26 eV (44%)"}, "vibrations": "estimated", "desorption": {"log10_rate_constant_per_second": {"r²SCAN+rVV10": [12.5, "at once", "at once"], "rev-vdW-DF2": ["at once", "at once", "at once"], "optB88-vdW": [9.9, 11.5, 12.6], "HSE06-D3(BJ)": [11.8, "at once", "at once"]}}}}, "SiOCH": {"cell": "1.45 nm², with 121 atoms in the slab and its layer, 1×1 k-points and a cutoff of 540 eV", "whole_molecule": {"held_by": "no bond or hydrogen bond, going by distances", "shortest_distances_Å": {"its C to the face's H": 2.61}, "height_of_its_Ru_above_the_undisturbed_layer's_highest_heavy_atom_Å": 0.3, "bader_charge_of_the_bound_molecule_e": 0.01, "binding_energy_eV": {"r²SCAN+rVV10": -0.72, "rev-vdW-DF2": -0.67, "optB88-vdW": -0.98, "HSE06-D3(BJ)": -0.82, "ωB97M-V": -0.82, "spread": "0.31 eV (43%)"}, "vibrations": "estimated", "desorption": {"log10_prefactor_per_second_at_250_C": 18.2, "log10_rate_constant_per_second": {"r²SCAN+rVV10": [10.9, 12.4, "at once"], "rev-vdW-DF2": [11.6, 12.9, "at once"], "optB88-vdW": [7.9, 9.9, 11.2], "HSE06-D3(BJ)": [9.7, 11.4, 12.5], "ωB97M-V": [9.7, 11.4, 12.5], "spread": [3.7, 3.0, null]}}}, "fastest_reaction_by_r²SCAN+rVV10_at_250_C": {"equation": "O–H* + Ru(EtCp)₂ → O–Ru(EtCp)* + EtCpH", "sort": "exchange of its EtCp with the face's O–H", "lengths_at_its_top_Å": {"O–H, parting": 1.26, "H–C, forming": 1.35, "Ru–O, forming": 2.14}, "reaction_energy_with_the_by_product_in_the_gas_eV": {"r²SCAN+rVV10": 2.46, "rev-vdW-DF2": 2.47, "optB88-vdW": 2.09, "HSE06-D3(BJ)": 2.47, "ωB97M-V": 2.47, "spread": "0.38 eV (15%)"}, "desorption_barrier_of_the_by_product_eV": {"r²SCAN+rVV10": 1.43, "rev-vdW-DF2": 1.43, "optB88-vdW": 1.5, "HSE06-D3(BJ)": 1.28, "ωB97M-V": 1.28, "spread": "0.22 eV (15%)"}, "vibrations": "estimated", "log10_prefactor_per_second_at_250_C": 12.8}}}, "precursor_on_a_layer_with_one_molecule_missing": {"oxidised Co": {"cell": "1.40 nm², with 156 atoms in the slab and its layer, 1×1 k-points and a cutoff of 540 eV", "not_searched": ["The clean face's reaction Ru(EtCp)₂ → Ru(EtCp)* + EtCp* wasn't searched here."], "whole_molecule": {"held_by": "no bond or hydrogen bond, going by distances", "shortest_distances_Å": {"its C to the face's H": 2.27}, "height_of_its_Ru_above_the_undisturbed_layer's_highest_heavy_atom_Å": 1.4, "bader_charge_of_the_bound_molecule_e": -0.01, "binding_energy_eV": {"r²SCAN+rVV10": -1.02, "rev-vdW-DF2": -0.83, "optB88-vdW": -1.18, "HSE06-D3(BJ)": -1.06, "spread": "0.35 eV (34%)"}, "vibrations": "estimated", "desorption": {"log10_prefactor_per_second_at_250_C": 18.2, "log10_rate_constant_per_second": {"r²SCAN+rVV10": [7.4, 9.5, 10.9], "rev-vdW-DF2": [9.6, 11.3, 12.4], "optB88-vdW": [5.5, 7.9, 9.6], "HSE06-D3(BJ)": [6.9, 9.1, 10.6], "spread": [4.1, 3.4, 2.8]}}}, "fastest_reaction_by_r²SCAN+rVV10_at_250_C": {"equation": "Ru(EtCp)₂ → C₁₄H₁₇Ru* + H*, by C–H scission, and then H₂O leaves to the gas", "sort": "scission of one of its C–H bonds", "lengths_at_its_top_Å": {"C–H, parting": 1.42, "H–O, forming": 1.22, "C–Co, forming": 2.14}, "reaction_energy_with_the_by_product_in_the_gas_eV": {"r²SCAN+rVV10": 0.41, "rev-vdW-DF2": 0.36, "optB88-vdW": 0.1, "HSE06-D3(BJ)": 0.33, "spread": "0.31 eV (76%)"}, "desorption_barrier_of_the_by_product_eV": {"r²SCAN+rVV10": 0.78, "rev-vdW-DF2": 0.48, "optB88-vdW": 0.57, "HSE06-D3(BJ)": 0.64, "spread": "0.30 eV (38%)"}, "vibrations": "calculated and estimated", "log10_prefactor_per_second_at_250_C": 12.6}, "other_reactions": [{"equation": "O–H* + Ru(EtCp)₂ → O–Ru(EtCp)* + EtCpH", "r²SCAN+rVV10": {"reaction_energy_with_the_by_product_in_the_gas_eV": 1.32}}]}, "SiOCH": "The cell holds one molecule, so this is the clean surface."}, "comparison": {"about": "These are calculated steps on ideal slabs, and no forecast of whether or where a film grows, even where the methods agree. A rule that we built on such steps called 22 of 50 published cases of selective deposition rightly (44%), where always saying “no selectivity” gets 25. What follows comes from the same states as the rates above. The precursor's uptake is how often an empty site gains it for at least a second. Where the bound molecule stays that long, every collision is assumed to count, less any that a calculated saddle before that state turns back. Otherwise it's the collisions times the chance of its likeliest reaction that leaves its central atom there. It has a range where a product can fall back or carry that atom off, or where the whole molecule, if it ignored its neighbours, would fill most sites but leaves within a second, as the further step that uses that state up takes a second or no time. Where r²SCAN+rVV10 has a by-product leave within that second, its calculated exit is the further step, and gives no range. By our own criterion the inhibitor stays where a lone molecule takes the layer's form within 100 s at 100 Pa, and then can't return to the gas within a second. A form that loses an H to a metal, or an acidic one to a bare metallic nitride's N or a metal's adsorbed O (whose hop to the metal is assumed), stays instead unless it's over 0.2 eV uphill in free energy, with that H adsorbed or gone as H₂ at 0.1 Pa, and always where we lack the H's energy. The layer is then taken to be complete, unless heat removes one of its molecules, or takes one over the top of a scission on a metal (other than a β hydrogen's), within a second, which may only thin it, and the precursor then has no rate. Nor has it where a form that wouldn't last crosses such a top, or loses one of two fragments other than H, sooner than it returns to the gas. Otherwise, where no form stays the surface is taken to be clean, though a few molecules may still break there, and where only another form does, whose layer wasn't calculated, the precursor has no rate. A layer is full by our own cut-off on what a further molecule gains, and a missing molecule's site is as it was before the inhibitor came. Further bonds, cross-links and reactions of a molecule's leftover ligands are left out, and only a few sorts of loss were searched. A form that has given off a by-product is assumed not to return, though on a hydroxylated oxide it might, by taking a neighbouring OH's proton.", "the_inhibitor's_fate": {"oxidised Co": {"r²SCAN+rVV10": ["stays", "stays", "stays"], "rev-vdW-DF2": ["stays", "thins or decomposes", "thins or decomposes"], "optB88-vdW": ["stays", "stays", "thins or decomposes"], "HSE06-D3(BJ)": ["stays", "stays", "stays"]}, "SiOCH": {"note": "These leave out its decomposition, which has no calculated rate.", "r²SCAN+rVV10": ["stays", "stays", "stays"], "rev-vdW-DF2": ["stays", "stays", "stays"], "optB88-vdW": ["stays", "stays", "stays"], "HSE06-D3(BJ)": ["stays", "stays", "stays"], "ωB97M-V": ["stays", "stays", "stays"]}}, "log10_of_the_precursor's_uptake_on_oxidised Co_over_that_on_SiOCH": {"without the inhibitor": {"r²SCAN+rVV10": ["11.7 to 15.6", 12.4, 9.8], "rev-vdW-DF2": ["13.1 to 16.1", 12.7], "optB88-vdW": ["9.9 to 13.6", 10.9, 8.9], "HSE06-D3(BJ)": ["12.6 to 15.9", 12.1, 9.5]}}, "at_250_C": {"the inhibitor": "By r²SCAN+rVV10, on oxidised Co the inhibitor stays, and on SiOCH it stays. On oxidised Co the layer is taken to form by a scission of Si–N and then the amine's leaving, whose barriers weren't all calculated. On SiOCH one more molecule would still lower the free energy, by about 0.4 eV, so a real layer may be denser, and may block better. On SiOCH the layer that we call full hides only 20% of the face, not counting any groups of the face's own. On SiOCH no rate is given for the layer's loss by heat. By rev-vdW-DF2, on oxidised Co it thins or decomposes.", "without the inhibitor": "By r²SCAN+rVV10, on oxidised Co the precursor is taken up by reacting (Ru(EtCp)₂ → C₁₄H₁₇Ru* + H*, by C–H scission, and then H₂O leaves to the gas, taking the face's OH with it (one of its paths)), at about 10^-2 s⁻¹. On oxidised Co part of that reaction's way has no calculated top, so the rate may be too high. On SiOCH the precursor is taken up by reacting (O–H* + Ru(EtCp)₂ → O–Ru(EtCp)* + EtCpH), at under 10^-10 s⁻¹. On SiOCH part of that reaction's way has no calculated top, so the rate may be too high. Its calculated uptake is at least tenfold faster on oxidised Co by all 4 methods."}}, "run_times": {"about": "Measured hours of all the calculations that this pair draws on, most of which other records share. A card is a GPU.", "programs": ["dft", "dft", "PET-MAD-S 1.6.0", "PET-OMat-S 1.0.0", "simple-dftd3 1.7"], "r²SCAN+rVV10": {"core_hours": 2987.92, "card_hours": 5.91}, "rev-vdW-DF2": {"core_hours": 132.24}, "optB88-vdW": {"core_hours": 148.85}, "HSE06-D3(BJ)": {"core_hours": 592.88, "card_hours": 0.72}, "ωB97M-V": {"core_hours": 1.03, "card_hours": 0.32}, "searches, and other runs": {"core_hours": 712.47, "card_hours": 0.38}}}